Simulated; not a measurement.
{"formula": "PdSn2", "space_group": "I4_1/acd", "property": "core-level shift in X-ray photoemission", "of": {"line": "Pd 3d", "reference": "palladium, in space group 225"}, "method": {"name": "r²SCAN without spin–orbit coupling, with a core electron lifted to the Fermi level on one atom in a supercell of 96 atoms, and the valence electrons relaxed (ΔSCF). Our own script subtracts the reference crystal's result", "program": "VASP 6.6.1", "known_error": "In our tests on 43 lines of metals it missed the measured shifts by 0.3 eV on average, and Pd's and Pt's in intermetallics were about 0.6 too high."}, "notes": ["A positive shift is a higher binding energy than the reference's. The initial-state part is from the level's depth in the ground state, and the screening part is positive where the hole is screened less well than in the reference. Satellites, vibrations and surfaces are left out.", "The level's depth is from the crystal's own cell, and the screening part from two runs of the supercell with the same settings, with the hole and without. There the hole's atom is a species of its own, and the others may have softer PAW files.", "The reference was calculated at its measured structure.", "The remaining notes are on the crystal's structure and ground state.", "A real form can lie above another if it is made at high pressure or temperature. DFT can also misrank two forms, as r²SCAN puts rutile above anatase, and hcp Co above bcc."], "values": {"binding_energy_from_the_fermi_level_eV": 336.85, "binding_energy_shift_eV": 1.77, "initial_state_part_eV": 1.1, "screening_part_eV": 0.67, "counted_from": "the Fermi level", "reference_counted_from": "the Fermi level"}, "structure": {"origin_choice": 2, "cell": {"a": 6.532, "c": 24.562}, "sites": [["Pd", "16d", 0, 0.25, 0.3166], ["Sn", "16e", 0.2509, 0, 0.25], ["Sn", "16f", 0.1589, 0.4089, 0.125]], "relaxed_in": "r²SCAN", "starting_structure": "a measured one from the Crystallography Open Database"}, "ground_state": {"method": "r²SCAN", "program": "our DFT code", "energy_above_hull_meV_per_atom": 7, "magnetic_order": "none"}, "notes_on_the_results": {"notes": ["The remaining notes are on the crystal's structure and ground state.", "The crystal lies 7 meV per atom above another structure of this formula, one built by analogy with a form of PtSn₂, in space group Fm-3m."]}, "run_times": {"this_property": ["VASP, r²SCAN ground state with its core levels, 2 runs: 15 s (1 atom, 24×24×24 k-mesh) and 16 min (24 atoms, 243 k-points) on 16 vCPUs.", "VASP, r²SCAN ΔSCF core-level binding energy from a ground state and a core-hole run, 2 runs: 4.9 min (27 atoms, 4×4×4 k-mesh) and 83 min (96 atoms, 16 k-points) on 16 vCPUs (AMD EPYC).", "Together these used 28 vCPU-hours.", "Its runs, timed or not, include those on its reference."]}}